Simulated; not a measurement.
{"formula": "Sc2Ni4GaGe3", "space_group": "P-4m2", "property": "orbital make-up of the electronic states", "method": {"name": "r²SCAN, with Löwdin's projections of the states", "program": "our DFT code", "known_error": "In our tests on 61 crystals, our DFT code and VASP agreed within 0.05 eV on a centre and 1 point on a share nine times in ten, but another choice of orbitals often changes a share by 10 to 60% of itself, and typically moves a centre by 0.1 eV, or by 0.3 for an early metal's d and 0.7 for a metal's p."}, "notes": ["Our DFT code projects the states on free atoms' orbitals, made orthogonal by Löwdin's method, and our own script averages over energy, so counts and shares are approximate.", "A shell's centre is the mean energy of the middle 80% of its filled states, over all its element's atoms, and its marks are the means around their 10% and 90% points. Its count includes its share of the bonds, so a formally empty shell has one too.", "Energies are from the Fermi level, and states are counted down to −12 eV, or −17 for Sc 3d, Ga 4s, Ga 4p, Ge 4s and Ge 4p. A shell may have gaps between its marks, so its centre is a mean and needn't be a level. Weight in a distant band can pull a mark far out, and the centre too.", "Densities of states are of both spins, and are converged to about 5%, except beside narrow peaks and in dips. Those at the Fermi level are averaged over about 0.1 eV, so beside a steep edge they take in its tail.", "The rest of the states lies in shells that aren't named, such as most elements' outer s, or in no orbital, as between the atoms. Most metals' empty p shells aren't projected on, so their neighbours' counts and shares take in part of that weight.", "The d shell of Sc is wide enough to take in part of the neighbours' states, so its weight in the filled states and at the Fermi level can be too high."], "caution": "The crystal's structure or ground state is in some doubt; see the notes after the results.", "values": {"filled_shells": {"Sc 3d": {"electrons_per_atom": 1.8, "centre_eV": -2.12, "lower_mark_eV": -6.4, "upper_mark_eV": -0.3}, "Ni 3d": {"electrons_per_atom": 8.9, "centre_eV": -2.28, "lower_mark_eV": -3.8, "upper_mark_eV": -1.1}, "Ga 4s": {"electrons_per_atom": 1.2, "centre_eV": -7.17, "lower_mark_eV": -11.2, "upper_mark_eV": -2.9}, "Ga 4p": {"electrons_per_atom": 2.4, "centre_eV": -4.03, "lower_mark_eV": -10.0, "upper_mark_eV": -0.7}, "Ge 4s": {"electrons_per_atom": 1.4, "centre_eV": -9.41, "lower_mark_eV": -11.1, "upper_mark_eV": -4.6}, "Ge 4p": {"electrons_per_atom": 3.2, "centre_eV": -3.7, "lower_mark_eV": -6.3, "upper_mark_eV": -0.9}}, "states_at_the_fermi_level_per_eV_per_atom": 0.55, "mean_states_per_eV_per_atom_in_ranges_from_the_fermi_level": {"−1.5 to 0 eV": 0.66, "−0.3 to 0 eV": 0.5, "0 to 0.3 eV": 0.58, "0 to 1.5 eV": 0.43}, "shares_at_the_fermi_level_percent": {"Ni 3d": 41, "Sc 3d": 27, "Ge 4p": 19, "Ga 4p": 5, "Ge 4s": 1, "Ga 4s": 1, "the rest": 6}, "states_at_the_fermi_level_per_eV_per_atom_of_its_element": {"Sc 3d": 0.74, "Ni 3d": 0.57, "Ga 4s": 0.032, "Ga 4p": 0.28, "Ge 4s": 0.026, "Ge 4p": 0.35}}, "structure": {"cell": {"a": 3.843, "c": 9.965}, "sites": [["Sc", "2g", 0, 0.5, 0.2502], ["Ni", "1a", 0, 0, 0], ["Ni", "1b", 0.5, 0.5, 0], ["Ni", "2g", 0, 0.5, 0.6382], ["Ga", "1c", 0.5, 0.5, 0.5], ["Ge", "1d", 0, 0, 0.5], ["Ge", "2g", 0, 0.5, 0.8637]], "relaxed_in": "r²SCAN", "starting_structure": "a calculated one from the Alexandria database"}, "ground_state": {"method": "r²SCAN", "program": "our DFT code", "energy_above_hull_meV_per_atom": 51, "magnetic_order": "ferromagnetic", "kind_of_order_is_decided_in_this_method": false}, "notes_on_the_results": {"notes": ["Within 1.5 eV of the Fermi level the density of states, per eV and atom and averaged over about 0.1 eV, is highest (1.04) at the lower end of that range. Within 1.5 eV of the Fermi level it is lowest (0.33) at +1.20 eV.", "The remaining notes are on the crystal's structure and ground state.", "The magnetic order is undecided, since the lowest states are too close to rank with confidence. DFT often gives a metal weak moments that the real one lacks, so this one's may not be real."]}, "run_times": {"this_property": ["Our DFT code, r²SCAN single point with density of states (10 atoms, 324 k-points, 2,023-point k-mesh for the density of states, spin-polarised): 41 s on 16 vCPUs (AMD EPYC)."]}}